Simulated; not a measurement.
{"formula": "KCu2(SO4)2(OH)2", "space_group": "C2/m", "property": "electric field gradients and quadrupole couplings", "method": {"name": "r²SCAN", "program": "dft", "known_error": "In our tests on 74 crystals, none a known magnet or with a U, 83 quadrupole couplings lay typically 10% from the measured ones, but small ones can be far off, and in four salts with nearly degenerate d orbitals Fe's Mössbauer splittings were mostly 1.6 to 3 times too large."}, "notes": ["The gradients are for atoms at rest. Vzz is the tensor's principal value of largest size. A coupling is the size of eQVzz/h, for the isotope's tabulated quadrupole moment Q (Stone, IAEA, INDC(NDS)-0833, 2021). A site's number counts its element's sites in the structure's order.", "Our tests had no ²H. Where water or a CH₃, NH₃ or NH₄ group turns, a measured coupling is an average, and can be far smaller.", "The remaining notes are on the crystal's structure and ground state.", "r²SCAN can choose the wrong magnetic order, or give one to a crystal that really has none."], "caution": "The crystal's structure or ground state is in some doubt; see the notes after the results.", "values": {"sites": {"K": {"Vzz_1e21_V_per_m2": -0.71, "asymmetry": 0.55, "isotope": "39K", "quadrupole_coupling_size_MHz": 1.04, "highest_NQR_line_MHz": 0.545}, "Cu": {"Vzz_1e21_V_per_m2": -17.3, "asymmetry": 0.07, "Vzz_axis": "at 89° to its shortest bond (to O)", "isotope": "63Cu", "quadrupole_coupling_size_MHz": 91.9, "highest_NQR_line_MHz": 46.0}, "H": {"Vzz_1e21_V_per_m2": 3.83, "asymmetry": 0.09, "isotope": "2H", "quadrupole_coupling_size_MHz": 0.265, "highest_NQR_line_MHz": 0.204}, "S": {"Vzz_1e21_V_per_m2": 3.24, "asymmetry": 0.66, "isotope": "33S", "quadrupole_coupling_size_MHz": 5.44, "highest_NQR_line_MHz": 2.91}, "O1": {"Vzz_1e21_V_per_m2": -12.7, "asymmetry": 0.39, "isotope": "17O", "quadrupole_coupling_size_MHz": 7.89, "highest_NQR_line_MHz": 2.3}, "O2": {"Vzz_1e21_V_per_m2": 12.8, "asymmetry": 0.26, "isotope": "17O", "quadrupole_coupling_size_MHz": 7.89, "highest_NQR_line_MHz": 2.34}, "O3": {"Vzz_1e21_V_per_m2": 13.7, "asymmetry": 0.11, "isotope": "17O", "quadrupole_coupling_size_MHz": 8.5, "highest_NQR_line_MHz": 2.54}, "O4": {"Vzz_1e21_V_per_m2": 14.7, "asymmetry": 0.79, "isotope": "17O", "quadrupole_coupling_size_MHz": 9.08, "highest_NQR_line_MHz": 2.49}}}, "structure": {"cell": {"a": 9.192, "b": 6.201, "c": 7.852, "beta": 119.89}, "sites": [["K", "2a", 0, 0, 0], ["Cu", "4f", 0.25, 0.25, 0.5], ["H", "4i", 0.206, 0, 0.6952], ["S", "4i", 0.425, 0, 0.2126], ["O", "4i", 0.1687, 0, 0.5553], ["O", "4i", 0.3182, 0, 0.0007], ["O", "4i", 0.327, 0, 0.3138], ["O", "8j", 0.0342, 0.3013, 0.2697]], "relaxed_in": "r²SCAN", "starting_structure": "a calculated one from the Materials Project"}, "ground_state": {"method": "r²SCAN", "program": "dft", "energy_above_hull_meV_per_atom": 32, "magnetic_order": "ferromagnetic", "kind_of_order_is_decided_in_this_method": false}, "notes_on_the_results": {"notes": ["Among the atoms of Cu, Vzz lies along 2 different directions.", "By Löwdin's projections, Cu's d orbitals hold 9.15 electrons, and dxy + dx²−y² − (dxz + dyz)/2 − dz² is −0.73, with z along the axis of Vzz. These counts move charge from anions to cations, so they compare only between sites with like neighbours, and to about 0.03 electron. A positive imbalance makes Vzz more positive, but uneven p orbitals, which aren't counted, often outweigh it.", "The gradients are those of the magnetic state, whose order, uneven filling of the orbitals or slight distortion can give a site a gradient or an asymmetry that the structure's symmetry forbids. Where it makes a site's atoms differ, the largest is given. Vzz runs from −17.3 to −12.6 at Cu. An NQR line leaves out the hyperfine field of that order, which would split it.", "The remaining notes are on the crystal's structure and ground state.", "The magnetic order is undecided, since an order that lay near or below parallel spins in rougher runs has no final run on this structure.", "A distortion to a lower symmetry strains the crystal by up to 2.0% and shifts atoms by up to 0.08 Å, which is averaged out in the structure that is given.", "Without a U, the gap in r²SCAN of a compound with moments on an open d shell can be several times too narrow."]}, "run_times": {"this_property": ["r²SCAN single point with electric field gradients (34 atoms, 256 k-points, spin-polarised): 6.4 min on 16 vCPUs (Intel Xeon).", "r²SCAN single point (34 atoms, 256 k-points, spin-polarised): 18 min on 16 vCPUs (Intel Xeon).", "Together these used 6.4 vCPU-hours."]}}